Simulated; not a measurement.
{"formula": "Pb2Ti3O8", "space_group": "C2/m", "property": "effective masses", "method": {"name": "r²SCAN+rVV10 without spin–orbit coupling or phonons, as the bare bands' conductivity masses, averaged over each edge's carriers at 300 K", "program": "The DFT code and BoltzTraP2 26.3.1", "known_error": "In our tests against HSE06 with spin–orbit coupling, r²SCAN's mean masses were 8% off for the electrons of 12 semiconductors and 13% off for the holes of nine, which were mostly too light."}, "notes": ["The layers lie in the bc plane.", "By the lengths of its bonds it only just counts as layered, so the mass within its layers needn't be that of separate sheets.", "A carrier's mass is the harmonic mean over directions.", "The distance to the next band is the least at one k-point, among the states within 0.1 eV of the edge.", "Spin–orbit coupling on its heavy atoms can change the masses markedly.", "Coordinates of k are in the reciprocal axes of the conventional cell.", "The remaining notes are on the crystal's structure and ground state.", "The gap in r²SCAN+rVV10 is typically 20 to 30% too narrow, by our tests."], "values": {"electron_mass_mₑ": 1.7, "electron_masses_by_direction_mₑ": {"along b": 1.1, "at 27° from a": 1.7, "at 27° from the normal to the ab plane": 4.2}, "electron_mass_within_layers_mₑ": 1.5, "electron_density_of_states_mass_mₑ": 1.8, "effective_density_of_conduction_states_at_300_K_per_cm3": 5.9e+19, "conduction_bottom_at": "Γ", "distance_to_the_next_conduction_band_eV": 0.36, "hole_mass_mₑ": 0.67, "hole_masses_by_direction_mₑ": {"at 20° from the normal to the bc plane": 0.35, "at 20° from c": 1.2, "along b": 1.4}, "hole_mass_within_layers_mₑ": 1.1, "hole_density_of_states_mass_mₑ": 0.8, "effective_density_of_valence_states_at_300_K_per_cm3": 1.8e+19, "valence_top_at": "zone-boundary point k = (1, 0, 0)", "distance_to_the_next_valence_band_eV": 0.86}, "structure": {"cell": {"a": 12.213, "b": 5.999, "c": 5.133, "beta": 109.71}, "sites": [["Pb", "4i", 0.2932, 0, 0.8368], ["Ti", "2a", 0, 0, 0], ["Ti", "4h", 0, 0.2591, 0.5], ["O", "4i", 0.0874, 0, 0.3974], ["O", "4i", 0.4022, 0, 0.5365], ["O", "8j", 0.0905, 0.2272, 0.8908]], "relaxed_in": "r²SCAN+rVV10", "starting_structure": "a calculated one, made by putting other elements into a structure from the Materials Project or the Crystallography Open Database and relaxing it with the learned potential PET-OMat"}, "ground_state": {"method": "r²SCAN+rVV10", "program": "dft", "energy_above_hull_meV_per_atom": 39, "magnetic_order": "none"}, "run_times": {"this_property": ["r²SCAN+rVV10 single point with band energies, 5 runs (13 atoms, 60 k-points): from 9 s (bands at 95 k-points) to 14 s (bands at 298 k-points) on 16 vCPUs (AMD EPYC), summing to 53 s.", "BoltzTraP2, band interpolation and Boltzmann transport (13 atoms, 3 bands, 611 irreducible k-points): 7 s on 4 vCPUs (AMD EPYC).", "Together these used 15 vCPU-minutes."]}}